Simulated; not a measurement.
{"formula": "LiMg2InSe4", "space_group": "Pmn2_1", "property": "point defect", "of": {"defect": "Mn on Mg's site"}, "method": {"name": "DD-RSH-CAM supercell at one k-point, with the atoms held where r²SCAN+rVV10 left them after a search in PBEsol, and corrected for its size", "program": "VASP 6.6.1, with our DFT code for the band gap and the permittivities, and pydefect 0.10.1 for the correction", "known_error": "Only four levels of V to Ni in semiconductors were checked, which were 0.5 eV from measured ones on average and up to 1.2."}, "notes": ["Charges from +3 to −1 were calculated, in a supercell of 48 atoms whose images lie 9.9 Å apart. There, at one mean-value k-point, away from Γ, VASP relaxed 25 defect structures with PBEsol, and then, with r²SCAN+rVV10, the best at each charge that the defect held. A relaxation stops, often at its first step in the second functional, once it is predicted to gain under 4 meV more in the first or 8 meV in the second, and that gain is counted. One that runs out of steps may have up to 50 meV left. The size correction (after Kumagai and Oba) uses a static permittivity of 7.0 to 7.6 by axis.", "Where Mn has a partly filled d or f shell, its levels are less sure, since its structures and spins come from semilocal functionals, and a hybrid too can misplace such a shell.", "Only the nearest neighbours are listed, so longer bonds may be left out.", "The remaining notes are on the crystal's structure and ground state.", "The gap in r²SCAN+rVV10 is typically 20 to 30% too narrow, by our tests."], "caution": "Some of these results are doubtful; see the notes after them.", "values": {"host_band_gap_eV": 3.91, "stable_charges": [1, 0], "transition_levels": [{"charges": "+1/0", "above_valence_band_eV": 0.03, "below_conduction_band_eV": 3.88}]}, "structure": {"cell": {"a": 8.431, "b": 7.248, "c": 6.813}, "sites": [["Li", "2a", 0, 0.1624, 0], ["Mg", "4b", 0.2486, 0.3324, 0.4988], ["In", "2a", 0, 0.8309, 0.4977], ["Se", "2a", 0, 0.1668, 0.6269], ["Se", "2a", 0, 0.8313, 0.1171], ["Se", "4b", 0.246, 0.3326, 0.1211]], "relaxed_in": "r²SCAN+rVV10", "starting_structure": "a calculated one from the Alexandria database"}, "ground_state": {"method": "r²SCAN+rVV10", "program": "our DFT code", "energy_above_hull_meV_per_atom": 13, "magnetic_order": "none"}, "notes_on_the_results": {"notes": ["VASP then ran DD-RSH-CAM on five of the defect's structures and on the perfect cell, with the atoms held. Those are the states that were stable in r²SCAN or might become so, with any other spin that lay lowest in PBEsol but that neither of the two could hold, and the hybrid hasn't tested any other charge. The valence-band top is the perfect cell's highest level, moved by r²SCAN's step from its k-point to the true top, and the gap of 3.9 eV is DD-RSH-CAM's by our DFT code. DD-RSH-CAM's share of exact exchange falls from 100% at short range to 21% at long range, which is the inverse of the crystal's electronic permittivity, and is half way between at 0.4 Å.", "As the Fermi level rises through the gap, the defect's charge goes from +1 to 0. (+1/0) lies 0.03 eV above the valence-band top and 3.88 eV below the conduction-band bottom. No negative state was found to be stable in the gap (though the crossing (0/−1) lies only 0.45 eV inside the conduction band).", "Counting from the valence-band top, the study from r²SCAN+rVV10's energies, in HSE06's gap of 3.1 eV, has (+1/0) at 0.35 eV. That puts (+1/0) 2.76 eV below HSE06's conduction-band bottom.", "At a charge of +1, with four unpaired electrons and 87% of the atoms' spin on one Mn, it has 4 Se at 2.47 Å, where Mg had 4 Se at 2.57 Å. At a charge of 0, with five unpaired electrons and 99% of the atoms' spin on one Mn, it has 4 Se at 2.55 Å, where Mg had 4 Se at 2.57 Å.", "At a charge of +1, DD-RSH-CAM leaves a force of 0.7 eV/Å, net of any in the perfect cell, on an atom, so that state might gain up to some tenths of an eV by relaxing.", "The level (+1/0) lies so near the valence-band top that the charge +1 may not be stable."]}, "run_times": {"this_property": ["Our DFT code, r²SCAN DFPT permittivity and Born charges with their ground state (16 atoms, 36 k-points, further k-points of its own for the field's response): 49 s on 16 vCPUs (Intel Xeon).", "Our DFT code, RPA@r²SCAN dielectric matrix at one q-point with its ground state (16 atoms, 2 k-points, 1,737 empty bands, 150 eV screening cutoff): 91 s on 16 vCPUs (Intel Xeon).", "Our DFT code, DD-RSH-CAM single point (16 atoms, 36 k-points): 3.4 min on 16 vCPUs (Intel Xeon).", "Our DFT code, DD-RSH-CAM's screened stand-in single point with band energies (16 atoms, 36 k-points, bands at 2 k-points): 5.3 min on 16 vCPUs (Intel Xeon).", "Our DFT code, r²SCAN single point, 2 runs (16 atoms): 16 s (24 k-points) and 33 s (96 k-points) on 4 vCPUs (Intel Xeon).", "Our DFT code, r²SCAN single point with band energies (16 atoms, 24 k-points, bands at 54 k-points): 28 s on 16 vCPUs (Intel Xeon).", "Our DFT code, r²SCAN single point with band energies, 2 runs (16 atoms, bands at 4 k-points): 20 s (24 k-points) and 26 s (54 k-points) on 4 vCPUs (Intel Xeon).", "Our DFT code, HSE06 single point with band energies (16 atoms, 36 k-points, bands at 2 k-points): 3.5 min on 16 vCPUs (Intel Xeon).", "Our DFT code, r²SCAN DFPT Γ-point phonons, permittivity and Born charges with their ground state (16 atoms, 36 k-points, further k-points of its own for the field's response): 2.1 min on 16 vCPUs (Intel Xeon).", "pydefect, finite-size charge corrections, 29 runs: 2 to 3 s each on 4 vCPUs, summing to 74 s.", "Its runs, timed or not, include those on the perfect crystal, and the semilocal search for the defect's structures."]}}